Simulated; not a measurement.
{"formula": "KAg2SbS4", "space_group": "I-42m", "property": "relaxed structure and ground state", "method": {"name": "rev-vdW-DF2", "program": "VASP 6.6.1", "in_general": "The crystal is relaxed with density functional theory in VASP, a plane-wave PAW code, using rev-vdW-DF2, a nonlocal van der Waals functional, with spin. DFT starts from a learned potential's guess (PET-MAD or PET-OMat) where that lies near the starting structure, and from the starting structure too where the guess goes far. A few collinear magnetic orders are tried wherever a moment survives, and the relaxation keeps the starting symmetry unless such an order lowers it. All this is at 0 K, for perfectly ordered crystals, without zero-point energy, spin–orbit coupling or a Hubbard U. VASP gives the energies, forces and stresses, and our own optimiser moves the atoms and the cell, with the stress corrected for the finite cutoff."}, "structure": {"cell": {"a": 6.865, "c": 8.506}, "sites": [["K", "2a", 0, 0, 0], ["Ag", "4d", 0, 0.5, 0.25], ["Sb", "2b", 0, 0, 0.5], ["S", "8i", 0.2014, 0.2014, 0.3409]], "relaxed_in": "rev-vdW-DF2", "starting_structure": "a measured one from the Crystallography Open Database", "before_relaxation": {"space_group": "I-42m", "cell": {"a": 6.886, "c": 8.438}, "sites": [["K", "2a", 0, 0, 0], ["Ag", "4d", 0, 0.5, 0.25], ["Sb", "2b", 0, 0, 0.5], ["S", "8i", 0.199, 0.199, 0.342]]}}, "values": {"volume_Å3_per_atom": 25.05, "density_g_per_cm3": 4.18, "formation_energy_eV_per_atom": -0.394, "band_gap_eV": 0.12, "least_direct_gap_eV": 0.98, "magnetic_order": "none"}, "measured": ["Measured at an unlisted temperature: a = 6.886 Å and c = 8.438 Å (Schimek et al., Journal of Solid State Chemistry, 1996; COD 1509659). The relaxed volume is 0.2% larger. In the measured cell, the relaxed fractional coordinates put every atom within 0.03 Å of its measured place."], "notes_on_the_results": {"notes": ["Relaxed KAg₂SbS₄: space group I-42m, 8 atoms in the primitive cell, 25.05 Å³ per atom, 4.18 g/cm³", "Neighbours: K has 8 S (4 at 3.20 and 4 at 3.50 Å) [KS₈ triangular dodecahedron]. Ag has 4 S at 2.59 Å [AgS₄, with angles of 95 and 145°]. Sb has 4 S at 2.38 Å [SbS₄ tetrahedron]. S has 1 Sb at 2.38 Å, 2 Ag at 2.59 Å and 2 K at 3.20 and 3.50 Å.", "Formation energy: −0.394 eV per atom, from bcc K (space group Im-3m), fcc Ag (space group Fm-3m), rhombohedral Sb (space group R-3m) and orthorhombic S₈ (space group Fddd).", "Magnetism: no moments survive from a start with parallel spins.", "Band gap (rev-vdW-DF2): 0.12 eV, indirect, from the zone-boundary point k = (0, 0, 1) to Γ. The least direct gap is 0.98 eV, at the zone-boundary point k = (0, 0, 1). Here k is in the reciprocal axes of the conventional cell."]}, "run_times": {"this_calculation": ["VASP, rev-vdW-DF2 single point, 3 runs (8 atoms): from 37 s (3×3×3 k-mesh, spin-polarised, light settings) to 75 s (128 k-points) on 16 vCPUs, summing to 2.8 min.", "The learned potential PET-OMat, finite-difference Hessian to precondition DFT's relaxation (8 atoms): 9 s on 4 vCPUs (AMD EPYC).", "VASP, rev-vdW-DF2 relaxation (8 atoms, 75 k-points, 3 steps): 91 s on 16 vCPUs (AMD EPYC).", "VASP, rev-vdW-DF2 single point with band energies (8 atoms, 5×5×5 k-mesh, bands at 73 k-points): 98 s on 16 vCPUs (Intel Xeon).", "Together these used 96 vCPU-minutes."]}}